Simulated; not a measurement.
{"formula": "Ti4Nb4Al", "space_group": "Fmmm", "property": "magnetic moments under pressure", "method": {"name": "r²SCAN, from cells of slightly less and more volume with the shape and atoms relaxed, at 0 K", "program": "dft", "known_error": "In our tests of r²SCAN on three strongly magnetic metals, the net moment's fall with pressure was within 12% of the measured one in two of them, but three times too small in YFe₂, and in 29 crystals whose d ln m/d ln V was 1 or more, another meta-GGA found no magnetic order in half, and typically differed by a factor of two in the rest."}, "notes": ["The remaining notes are on the crystal's structure and ground state.", "r²SCAN can give a metal moments that are too large, or that the real one lacks, and can choose the wrong order."], "structure": {"cell": {"a": 4.585, "b": 9.699, "c": 14.239}, "sites": [["Ti", "8h", 0, 0.3293, 0], ["Ti", "8i", 0, 0, 0.3302], ["Nb", "16m", 0, 0.1686, 0.1652], ["Al", "4a", 0, 0, 0]], "relaxed_in": "r²SCAN", "starting_structure": "a calculated one from the Alexandria database"}, "values": {"log_moment_slope_with_log_volume": 2.58, "hydrostatic_bulk_modulus_GPa": 125}, "ground_state": {"method": "r²SCAN", "program": "dft", "energy_above_hull_meV_per_atom": 84, "magnetic_order": "antiferromagnetic"}, "notes_on_the_results": {"notes": ["With 2% less and more volume (steps of 0.02 in ln V), and the shape and atoms relaxed, in the same magnetic order, the pressure changes by +2.59 and −2.41 GPa, which is a bulk modulus of 125 GPa. Each 1% of volume changes a by 0.37%, b by 0.36% and c by 0.28%.", "The integral of the spin density's size, which is 0.65 μB per atom, changes by −5.24% when squeezed and by +5.07% when stretched, so d ln m/d ln V is 2.58."]}, "run_times": {"this_property": ["r²SCAN relaxation in a fixed cell, 8 runs (18 atoms, 324 k-points, spin-polarised): from 22 s to 59 s (both of those: 2 steps) on 16 vCPUs, summing to 4.5 min."]}}